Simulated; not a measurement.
{"formula": "EuTe", "space_group": "Pm-3m", "property": "orbital make-up of the electronic states", "method": {"name": "r²SCAN+rVV10, with Löwdin's projections of the states", "program": "our DFT code", "known_error": "In our tests on 61 crystals, our DFT code and VASP agreed within 0.05 eV on a centre and 1 point on a share nine times in ten, but another choice of orbitals often changes a share by 10 to 60% of itself, and typically moves a centre by 0.1 eV, or by 0.3 for an early metal's d and 0.7 for a metal's p."}, "notes": ["Our DFT code projects the states on free atoms' orbitals, made orthogonal by Löwdin's method, and our own script averages over energy, so counts and shares are approximate.", "A shell's centre is the mean energy of the middle 80% of its filled states, over all its element's atoms, and its marks are the means around their 10% and 90% points. Its count includes its share of the bonds, so a formally empty shell has one too.", "Energies are from the Fermi level, and states are counted down to −12 eV, or −17 for Eu 5d, Te 5s and Te 5p. A shell may have gaps between its marks, so its centre is a mean and needn't be a level. Weight in a distant band can pull a mark far out, and the centre too.", "Densities of states are of both spins, and are converged to about 5%, except beside narrow peaks and in dips. Those at the Fermi level are averaged over about 0.1 eV, so beside a steep edge they take in its tail.", "The rest of the states lies in shells that aren't named, such as most elements' outer s, or in no orbital, as between the atoms. Most metals' empty p shells aren't projected on, so their neighbours' counts and shares take in part of that weight.", "The d shell of Eu is wide enough to take in part of the neighbours' states, so its weight in the filled states and at the Fermi level can be too high.", "These states are calculated without spin–orbit coupling, which would split Eu 4f and Te 5p.", "The remaining notes are on the crystal's structure and ground state.", "A real form can lie above another if it is made at high pressure or temperature. DFT can also misrank two forms, as r²SCAN puts rutile above anatase, and hcp Co above bcc.", "r²SCAN can make the volume of a compound of divalent Eu 5% too small."], "caution": "The crystal's structure or ground state is in some doubt; see the notes after the results.", "values": {"filled_shells": {"Eu 5d": {"electrons_per_atom": 1.4, "centre_eV": null, "lower_mark_eV": null, "upper_mark_eV": -1.2}, "Eu 4f": {"electrons_per_atom": 6.9, "centre_eV": -0.38, "lower_mark_eV": -0.5, "upper_mark_eV": -0.3}, "Te 5s": {"electrons_per_atom": 1.6, "centre_eV": -11.38, "lower_mark_eV": -11.8, "upper_mark_eV": -10.0}, "Te 5p": {"electrons_per_atom": 4.5, "centre_eV": -2.99, "lower_mark_eV": -4.4, "upper_mark_eV": -1.5}}, "states_at_the_fermi_level_per_eV_per_atom": 0.23, "mean_states_per_eV_per_atom_in_ranges_from_the_fermi_level": {"−1.5 to 0 eV": 2.45, "−0.3 to 0 eV": 1.66, "0 to 0.3 eV": null, "0 to 1.5 eV": 0.43}, "shares_at_the_fermi_level_percent": {"Eu 4f": 66, "Eu 5d": 17, "Te 5p": 13, "Te 5s": 1, "the rest": 4}, "states_at_the_fermi_level_per_eV_per_atom_of_its_element": {"Eu 5d": 0.078, "Eu 4f": 0.3, "Te 5s": 0.002, "Te 5p": 0.057}}, "structure": {"cell": {"a": 3.968}, "sites": [["Eu", "1a", 0, 0, 0], ["Te", "1b", 0.5, 0.5, 0.5]], "relaxed_in": "r²SCAN+rVV10", "starting_structure": "a calculated one from the Materials Project"}, "ground_state": {"method": "r²SCAN+rVV10", "program": "our DFT code", "energy_above_hull_meV_per_atom": 254, "magnetic_order": "ferromagnetic"}, "notes_on_the_results": {"notes": ["Part of Eu 5d lies far down, among the s bands, which pull its lower mark down to −11.3 eV, and can pull its centre too, which comes out at −4.16 eV, so neither is given as a value.", "No value is given for the mean density of states from 0 to 0.3 eV, since the k-mesh may be too coarse for it.", "Within 1.5 eV of the Fermi level the density of states, per eV and atom and averaged over about 0.1 eV, is highest (14.55) at −0.40 eV. It stays above half of that from −0.47 to −0.28 eV. Within 1.5 eV of the Fermi level it is lowest (0.019) at −0.75 eV.", "The remaining notes are on the crystal's structure and ground state.", "The crystal lies 254 meV per atom above another structure of this formula, a measured one (COD 1010578) in space group Fm-3m.", "r²SCAN puts europium's filled 4f states too high, which often closes a gap, and then makes its magnetic order unreliable. In that functional the crystal's electrons nearly fill whole bands, so the real one may well be a semiconductor.", "r²SCAN+rVV10 can choose the wrong magnetic order in a metal."]}, "run_times": {"this_property": ["Our DFT code, r²SCAN+rVV10 single point with density of states (2 atoms, 9×9×9 k-mesh, 17×17×17 k-mesh for the density of states, spin-polarised): 11 s on 4 vCPUs (AMD EPYC)."]}}